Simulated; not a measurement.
{"formula": "Ni3Bi2", "space_group": "P-3m1", "property": "orbital make-up of the electronic states", "method": {"name": "r²SCAN+rVV10, with Löwdin's projections of the states", "program": "our DFT code", "known_error": "In our tests on 61 crystals, our DFT code and VASP agreed within 0.05 eV on a centre and 1 point on a share nine times in ten, but another choice of orbitals often changes a share by 10 to 60% of itself, and typically moves a centre by 0.1 eV, or by 0.3 for an early metal's d and 0.7 for a metal's p."}, "notes": ["Our DFT code projects the states on free atoms' orbitals, made orthogonal by Löwdin's method, and our own script averages over energy, so counts and shares are approximate.", "A shell's centre is the mean energy of the middle 80% of its filled states, over all its element's atoms, and its marks are the means around their 10% and 90% points. Its count includes its share of the bonds, so a formally empty shell has one too.", "Energies are from the Fermi level, and states are counted down to −12 eV, or −17 for Bi 6s and Bi 6p. A shell may have gaps between its marks, so its centre is a mean and needn't be a level. Weight in a distant band can pull a mark far out, and the centre too.", "Densities of states are of both spins, and are converged to about 5%, except beside narrow peaks and in dips. Those at the Fermi level are averaged over about 0.1 eV, so beside a steep edge they take in its tail.", "The rest of the states lies in shells that aren't named, such as most elements' outer s, or in no orbital, as between the atoms. Most metals' empty p shells aren't projected on, so their neighbours' counts and shares take in part of that weight.", "These states are calculated without spin–orbit coupling, which would split Bi 6p."], "structure": {"cell": {"a": 4.003, "c": 6.837}, "sites": [["Ni", "1a", 0, 0, 0], ["Ni", "2d", "1/3", "2/3", 0.1036], ["Bi", "2d", "1/3", "2/3", 0.7172]], "relaxed_in": "r²SCAN+rVV10", "starting_structure": "a calculated one from the Open Quantum Materials Database"}, "values": {"filled_shells": {"Ni 3d": {"electrons_per_atom": 8.9, "centre_eV": -1.85, "lower_mark_eV": -3.5, "upper_mark_eV": -0.6}, "Bi 6s": {"electrons_per_atom": 1.9, "centre_eV": -11.09, "lower_mark_eV": -12.3, "upper_mark_eV": -5.7}, "Bi 6p": {"electrons_per_atom": 3.3, "centre_eV": -3.28, "lower_mark_eV": -5.6, "upper_mark_eV": -0.8}}, "states_at_the_fermi_level_per_eV_per_atom": 0.83, "mean_states_per_eV_per_atom_in_ranges_from_the_fermi_level": {"−1.5 to 0 eV": 1.71, "−0.3 to 0 eV": 1.0, "0 to 0.3 eV": 0.67, "0 to 1.5 eV": 0.54}, "shares_at_the_fermi_level_percent": {"Ni 3d": 66, "Bi 6p": 26, "Bi 6s": 2, "the rest": 6}, "states_at_the_fermi_level_per_eV_per_atom_of_its_element": {"Ni 3d": 0.92, "Bi 6s": 0.032, "Bi 6p": 0.54}}, "ground_state": {"method": "r²SCAN+rVV10", "program": "our DFT code", "energy_above_hull_meV_per_atom": 82, "magnetic_order": "none"}, "notes_on_the_results": {"notes": ["Within 1.5 eV of the Fermi level the density of states, per eV and atom and averaged over about 0.1 eV, is highest (2.93) at −0.75 eV. It stays above half of that from −2.03 to −0.63 eV, which reaches beyond those 1.5 eV. Within 1.5 eV of the Fermi level it is lowest (0.36) at the upper end of that range."]}, "run_times": {"this_property": ["Our DFT code, r²SCAN+rVV10 single point with density of states (5 atoms, 500 k-points, 3,610-point k-mesh for the density of states): 12 s on 16 vCPUs (Intel Xeon)."]}}